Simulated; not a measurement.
{"formula": "AlVTe2O8", "space_group": "P2_1/c", "property": "electric field gradients and quadrupole couplings", "method": {"name": "r²SCAN+rVV10", "program": "dft", "known_error": "In our tests on 74 crystals, 83 quadrupole couplings of various elements lay typically 10% from the measured ones, and within 25% four times in five, though small ones can be far off."}, "notes": ["The gradients are for atoms at rest. Vzz is the tensor's principal value of largest size. A coupling is the size of eQVzz/h, for the isotope's tabulated quadrupole moment Q (Stone, IAEA, INDC(NDS)-0833, 2021). A site's number counts its element's sites in the structure's order.", "Spin–orbit coupling is left out, which can move the gradients at and beside Te. In our tests it moved some heavy elements' by next to nothing, and Bi's in Bi₂Se₃ by over half.", "The remaining notes are on the crystal's structure and ground state.", "In our tests on thirteen oxides of pentavalent V, the gap in r²SCAN was from 13% narrower than the measured one to 30% wider, and more often wider."], "caution": "Some of these results are doubtful; see the notes after them.", "structure": {"cell": {"a": 7.846, "b": 4.8, "c": 17.574, "beta": 113.23}, "sites": [["Al", "4e", 0.011, 0.2498, 0.1758], ["V", "4e", 0.2766, 0.2272, 0.4288], ["Te", "4e", 0.205, 0.6723, 0.0675], ["Te", "4e", 0.3339, 0.7373, 0.7796], ["O", "4e", 0.0332, 0.0798, 0.5796], ["O", "4e", 0.0989, 0.0449, 0.9008], ["O", "4e", 0.0991, 0.5689, 0.2501], ["O", "4e", 0.2226, 0.5675, 0.8624], ["O", "4e", 0.2342, 0.0769, 0.2148], ["O", "4e", 0.3335, 0.1094, 0.5336], ["O", "4e", 0.3738, 0.6116, 0.1795], ["O", "4e", 0.4522, 0.1234, 0.9196]], "relaxed_in": "r²SCAN+rVV10", "starting_structure": "a measured one from the Crystallography Open Database"}, "values": {"sites": {"Al": {"Vzz_1e21_V_per_m2": -1.89, "asymmetry": 0.75, "Vzz_axis": "towards a neighbouring O", "isotope": "27Al", "quadrupole_coupling_size_MHz": 6.69, "highest_NQR_line_MHz": 1.84}, "V": {"Vzz_1e21_V_per_m2": 2.86, "asymmetry": 0.71, "isotope": "51V", "quadrupole_coupling_size_MHz": 3.59, "highest_NQR_line_MHz": 0.729}, "Te1": {"Vzz_1e21_V_per_m2": -50.6, "asymmetry": 0.04}, "Te2": {"Vzz_1e21_V_per_m2": -53.9, "asymmetry": 0.32}, "O1": {"Vzz_1e21_V_per_m2": 10.5, "asymmetry": 0.56, "isotope": "17O", "quadrupole_coupling_size_MHz": 6.51, "highest_NQR_line_MHz": 1.85}, "O2": {"Vzz_1e21_V_per_m2": -3.12, "asymmetry": 0.72, "isotope": "17O", "quadrupole_coupling_size_MHz": 1.93, "highest_NQR_line_MHz": 0.534}, "O3": {"Vzz_1e21_V_per_m2": 10.1, "asymmetry": 0.89, "isotope": "17O", "quadrupole_coupling_size_MHz": 6.23, "highest_NQR_line_MHz": 1.68}, "O4": {"Vzz_1e21_V_per_m2": 4.59, "asymmetry": 0.84, "isotope": "17O", "quadrupole_coupling_size_MHz": 2.84, "highest_NQR_line_MHz": 0.772}, "O5": {"Vzz_1e21_V_per_m2": 12.0, "asymmetry": 0.2, "isotope": "17O", "quadrupole_coupling_size_MHz": 7.43, "highest_NQR_line_MHz": 2.21}, "O6": {"Vzz_1e21_V_per_m2": 10.4, "asymmetry": 0.31, "isotope": "17O", "quadrupole_coupling_size_MHz": 6.42, "highest_NQR_line_MHz": 1.89}, "O7": {"Vzz_1e21_V_per_m2": 10.9, "asymmetry": 0.79, "isotope": "17O", "quadrupole_coupling_size_MHz": 6.77, "highest_NQR_line_MHz": 1.85}, "O8": {"Vzz_1e21_V_per_m2": -1.83, "asymmetry": 0.11, "isotope": "17O", "quadrupole_coupling_size_MHz": 1.13, "highest_NQR_line_MHz": 0.34}}}, "ground_state": {"method": "r²SCAN+rVV10", "program": "dft", "energy_above_hull_meV_per_atom": 1, "magnetic_order": "none"}, "notes_on_the_results": {"notes": ["By Löwdin's projections, Al's p orbital along the axis of Vzz holds 0.45 electrons, and the two across it 0.44 each on average. These counts move charge from anions to cations, so they compare only between sites with like neighbours, and to about 0.03 electron. In our tests an imbalance of under 0.2 electron followed the gradient poorly.", "Where the asymmetry is near 1, Vzz's sign and axis say little."]}, "run_times": {"this_property": ["r²SCAN+rVV10 single point with electric field gradients (48 atoms, 70 k-points): 33 s on 16 vCPUs (AMD EPYC).", "r²SCAN+rVV10 single point (48 atoms, 70 k-points): 48 s on 16 vCPUs (AMD EPYC).", "Together these used 22 vCPU-minutes."]}}